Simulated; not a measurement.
{"formula": "ZrTaNi2", "space_group": "Amm2", "property": "optical response and colour of a metal", "method": {"name": "r²SCAN", "program": "dft", "known_error": "In our tests on 21 metals, its reflectance near 633 nm missed the measured one by 4 percentage points in the median, but by 19 to 28 in copper, TiN and AuAl₂, and in an earlier test by 38 in VN."}, "notes": ["The spectrum is that of independent particles, without local fields or spin–orbit coupling. The free electrons' damping isn't calculated, but taken as 0.1 eV. The transitions between bands are smeared by 0.1 eV, and their lifetimes, which would smooth peaks and dips, are left out.", "A reflectance is a flat surface's at normal incidence, and the colour is that of its mirror reflection in daylight. They and ε are means over polarisations. The film is free-standing and has that mean ε, and the sunlight is AM1.5G. The sphere is far smaller than the wavelength, and a value for a range is a mean over photon energy.", "The lowest plasmon is taken as the first energy at which ε₁ rises through zero with an ε₂ under 2, or under 5 if that zero is sharp. The strongest peak of energy loss can lie far higher. Over 8 eV ε₁ often grazes zero, so the plasmon can be many eV wide, and another zero could have counted. Its energy hasn't been tested against measurement."], "structure": {"cell": {"a": 3.978, "b": 3.179, "c": 9.732}, "sites": [["Zr", "2a", 0, 0, 0], ["Ta", "2b", 0.5, 0, 0.2825], ["Ni", "2a", 0, 0, 0.7283], ["Ni", "2b", 0.5, 0, 0.5673]], "relaxed_in": "r²SCAN", "starting_structure": "a calculated one from the Alexandria database"}, "values": {"unscreened_plasma_energy_of_free_electrons_eV": 3.18, "least_unscreened_plasma_energy_over_polarisations_eV": 2.7, "polarisation_of_plasmon_and_onset": "along b", "lowest_plasmon_eV": 16.47, "interband_onset_eV": null, "reflectance_percent": {"450 nm": 52, "550 nm": 52, "633 nm": 53, "650 nm": 53}, "permittivity_at_633_nm": {"ε1": 3.5, "ε2": 21}, "interband_ε2": {"0.5 eV": 56, "0.75 eV": 55, "1 eV": 49, "1.25 eV": 35, "1.5 eV": 26, "2 eV": 21, "3 eV": 18, "5 eV": 13}, "colour_CIELAB": {"L*": 77, "a*": 0, "b*": 0, "C*": 0}, "sunlight_absorbed_by_an_opaque_piece_percent": 42, "daylight_through_a_10_nm_film_percent": 21, "width_of_hyperbolic_range_eV": 0.0, "absorption_of_a_small_sphere_in_water_um2_per_um3": {"400 to 700 nm": 12, "700 to 1350 nm": 4.8}, "mean_interband_ε2_from_800_to_2500_nm": 43}, "ground_state": {"method": "r²SCAN", "program": "dft", "energy_above_hull_meV_per_atom": 89, "magnetic_order": "none"}, "notes_on_the_results": {"notes": ["The free electrons' plasma energy is 3.18 eV (2.7 along a, 3.7 along b and 3.0 along c). The plasmon is given for light polarised along b, where the crystal conducts best. That polarisation's ε₁ first rises through zero at 0.65 eV, but with an ε₂ of 56 that is too damped to count as a plasmon. The lowest zero that is sharp, or has little loss, is the plasmon at 16.47 eV.", "For light polarised along b, the ε₂ of the transitions between bands is already over 1 at 0.3 eV, the lowest energy that is looked at, so no onset is given. A clear window, in which it stays under 1 just above the plasmon, is looked for only where the plasmon lies under 5 eV.", "At 633 nm, by axis, ε is 9.1 + 22i along a, −3.5 + 20i along b and 4.8 + 20i along c. Depending on the polarisation, it reflects 51% along a, 57% along b and 50% along c, a contrast of 7 points.", "The absorption of a small sphere of it in water has no strong, clear peak between 0.5 and 5 eV, but rises to 42 μm² per μm³ by 5 eV. The sphere's plasmon needs ε₁ near −3.5 and a small ε₂.", "From 2.42 eV to 3.44 eV, ε₁ is negative for one polarisation and positive for another, and that is the widest of several such stretches. But to count as hyperbolic it has to be larger in size than ε₂ in both, and no such range is 0.05 eV wide. Within that stretch it comes nearest at 2.91 eV, where ε is 1.0 + 22i along a, −1.2 + 18i along b and 1.1 + 18i along c.", "The remaining notes are on the crystal's structure and ground state.", "The crystal's relaxation began in space group Pm with 4 atoms in the primitive cell, and ended within 0.03 Å of the higher symmetry of space group Amm2."]}, "run_times": {"this_property": ["r²SCAN single point with independent-particle optics (4 atoms, 924 k-points, 462-point k-mesh for the optics, 72 bands, k·p interpolation between the k-points): 50 s on 4 vCPUs (AMD EPYC)."]}}